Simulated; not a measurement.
{"formula": "ScPtIn", "space_group": "Pnma", "property": "optical response and colour of a metal", "method": {"name": "r²SCAN", "program": "dft", "known_error": "In our tests on 21 metals, its reflectance near 633 nm missed the measured one by 4 percentage points in the median, but by 19 to 28 in copper, TiN and AuAl₂, and in an earlier test by 38 in VN."}, "notes": ["The spectrum is that of independent particles, without local fields or spin–orbit coupling. The free electrons' damping isn't calculated, but taken as 0.1 eV. The transitions between bands are smeared by 0.1 eV, and their lifetimes, which would smooth peaks and dips, are left out.", "A reflectance is a flat surface's at normal incidence, and the colour is that of its mirror reflection in daylight. They and ε are means over polarisations. The film is free-standing and has that mean ε, and the sunlight is AM1.5G. The sphere is far smaller than the wavelength, and a value for a range is a mean over photon energy.", "The lowest plasmon is taken as the first energy at which ε₁ rises through zero with an ε₂ under 2, or under 5 if that zero is sharp. The strongest peak of energy loss can lie far higher. Over 8 eV ε₁ often grazes zero, so the plasmon can be many eV wide, and another zero could have counted. Its energy hasn't been tested against measurement."], "structure": {"cell": {"a": 6.589, "b": 4.421, "c": 8.137}, "sites": [["Sc", "4c", 0.0265, 0.25, 0.1778], ["Pt", "4c", 0.2337, 0.25, 0.8857], ["In", "4c", 0.1543, 0.25, 0.5625]], "relaxed_in": "r²SCAN", "starting_structure": "a calculated one from the Alexandria database"}, "values": {"unscreened_plasma_energy_of_free_electrons_eV": 3.58, "least_unscreened_plasma_energy_over_polarisations_eV": 3.04, "polarisation_of_plasmon_and_onset": "along a", "lowest_plasmon_eV": 12.17, "interband_onset_eV": null, "reflectance_percent": {"450 nm": 48, "550 nm": 51, "633 nm": 52, "650 nm": 52}, "permittivity_at_633_nm": {"ε1": 0.14, "ε2": 18}, "interband_ε2": {"0.5 eV": 50, "0.75 eV": 49, "1 eV": 38, "1.25 eV": 27, "1.5 eV": 23, "2 eV": 17, "3 eV": 11, "5 eV": 8.8}, "colour_CIELAB": {"L*": 77, "a*": -1, "b*": 3, "C*": 3}, "sunlight_absorbed_by_an_opaque_piece_percent": 43, "daylight_through_a_10_nm_film_percent": 26, "width_of_hyperbolic_range_eV": 0.0, "absorption_of_a_small_sphere_in_water_um2_per_um3": {"400 to 700 nm": 17, "700 to 1350 nm": 5.7}, "mean_interband_ε2_from_800_to_2500_nm": 37}, "ground_state": {"method": "r²SCAN", "program": "dft", "energy_above_hull_meV_per_atom": 36, "magnetic_order": "none"}, "notes_on_the_results": {"notes": ["The free electrons' plasma energy is 3.58 eV (4.1 along a, 3.6 along b and 3.0 along c). The plasmon is given for light polarised along a, where the crystal conducts best. With the transitions between bands, the lowest plasmon lies at 12.17 eV, where that polarisation's ε₁ rises through zero and ε₂, with the free electrons' part, is 1.3.", "For light polarised along a, the ε₂ of the transitions between bands is already over 1 at 0.3 eV, the lowest energy that is looked at, so no onset is given. A clear window, in which it stays under 1 just above the plasmon, is looked for only where the plasmon lies under 5 eV.", "At 633 nm, by axis, ε is −6.5 + 17i along a, 2.6 + 13i along b and 4.4 + 23i along c. Depending on the polarisation, it reflects 60% along a, 43% along b and 53% along c, a contrast of 16 points by the unrounded values.", "The absorption of a small sphere of it in water has no strong, clear peak between 0.5 and 5 eV, but rises to 60 μm² per μm³ by 5 eV. The sphere's plasmon needs ε₁ near −3.5 and a small ε₂.", "From 1.05 eV to 4.04 eV, ε₁ is negative for one polarisation and positive for another, and that is the widest of several such stretches. But to count as hyperbolic it has to be larger in size than ε₂ in both, and no such range is 0.05 eV wide. Within that stretch it comes nearest at 1.28 eV, where ε is −12 + 34i along a, −6.2 + 21i along b and 7.7 + 26i along c.", "The remaining notes are on the crystal's structure and ground state.", "The crystal lies 36 meV per atom above another structure of this formula, one from the Materials Project in space group P-62m."]}, "run_times": {"this_property": ["r²SCAN single point with independent-particle optics (12 atoms, 240 k-points, 60-point k-mesh for the optics, 195 bands, k·p interpolation between the k-points): 3.5 min on 4 vCPUs (Intel Xeon)."]}}